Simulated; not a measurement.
{"formula": "LaTaSe3", "space_group": "C2/m", "property": "orbital make-up of the electronic states", "method": {"name": "r²SCAN, with Löwdin's projections of the states", "program": "our DFT code", "known_error": "In our tests on 61 crystals, our DFT code and VASP agreed within 0.05 eV on a centre and 1 point on a share nine times in ten, but another choice of orbitals often changes a share by 10 to 60% of itself, and typically moves a centre by 0.1 eV, or by 0.3 for an early metal's d and 0.7 for a metal's p."}, "notes": ["Our DFT code projects the states on free atoms' orbitals, made orthogonal by Löwdin's method, and our own script averages over energy, so counts and shares are approximate.", "A shell's centre is the mean energy of the middle 80% of its filled states, over all its element's atoms, and its marks are the means around their 10% and 90% points. Its count includes its share of the bonds, so a formally empty shell has one too.", "Energies are from the Fermi level, and states are counted down to −12 eV, or −17 for La 5d, Ta 5d and Se 4p. A shell may have gaps between its marks, so its centre is a mean and needn't be a level. Weight in a distant band can pull a mark far out, and the centre too.", "Densities of states are of both spins, and are converged to about 5%, except beside narrow peaks and in dips. Those at the Fermi level are averaged over about 0.1 eV, so beside a steep edge they take in its tail.", "The rest of the states lies in shells that aren't named, such as most elements' outer s, or in no orbital, as between the atoms. Most metals' empty p shells aren't projected on, so their neighbours' counts and shares take in part of that weight.", "The d shell of La is wide enough to take in part of the neighbours' states, so its weight in the filled states and at the Fermi level can be too high.", "The f shell of La is empty in the free atom, so its count is mixed in from other states, and its weight in the filled states and at the Fermi level depends much on the projection.", "These states are calculated without spin–orbit coupling, which would split Se 4p and Ta 5d."], "values": {"filled_shells": {"La 5d": {"electrons_per_atom": 1.9, "centre_eV": null, "lower_mark_eV": null, "upper_mark_eV": -1.0}, "La 4f": {"electrons_per_atom": 0.2, "centre_eV": -2.21, "lower_mark_eV": -4.1, "upper_mark_eV": -0.7}, "Ta 5d": {"electrons_per_atom": 3.9, "centre_eV": -2.6, "lower_mark_eV": null, "upper_mark_eV": -0.2}, "Se 4p": {"electrons_per_atom": 4.5, "centre_eV": -3.23, "lower_mark_eV": -5.1, "upper_mark_eV": -1.5}}, "states_at_the_fermi_level_per_eV_per_atom": 0.34, "mean_states_per_eV_per_atom_in_ranges_from_the_fermi_level": {"−1.5 to 0 eV": 0.39, "−0.3 to 0 eV": 0.47, "0 to 0.3 eV": 0.22, "0 to 1.5 eV": 0.2}, "shares_at_the_fermi_level_percent": {"Ta 5d": 62, "Se 4p": 18, "La 5d": 13, "La 4f": 3, "the rest": 4}, "states_at_the_fermi_level_per_eV_per_atom_of_its_element": {"La 5d": 0.22, "La 4f": 0.044, "Ta 5d": 1.05, "Se 4p": 0.1}}, "structure": {"cell": {"a": 15.09, "b": 3.819, "c": 8.493, "beta": 93.66}, "sites": [["La", "4i", 0.1031, 0, 0.396], ["Ta", "4i", 0.2933, 0, 0.1167], ["Se", "4i", 0.1252, 0, 0.0245], ["Se", "4i", 0.2484, 0, 0.6747], ["Se", "4i", 0.4437, 0, 0.3266]], "relaxed_in": "r²SCAN", "starting_structure": "a calculated one from the Alexandria database"}, "ground_state": {"method": "r²SCAN", "program": "our DFT code", "energy_above_hull_meV_per_atom": 88, "magnetic_order": "none"}, "notes_on_the_results": {"notes": ["Part of La 5d lies far down, among the s bands, which pull its lower mark down to −11.4 eV, and can pull its centre too, which comes out at −3.66 eV, so neither is given as a value.", "Part of Ta 5d lies far down, among the s bands, which pull its lower mark down to −7.7 eV, so that isn't given as a value.", "Within 1.5 eV of the Fermi level the density of states, per eV and atom and averaged over about 0.1 eV, is highest (0.79) at the lower end of that range. Within 1.5 eV of the Fermi level it is lowest (0.055) at −0.85 eV."]}, "run_times": {"this_property": ["Our DFT code, r²SCAN single point with density of states (10 atoms, 500 k-points, 2,592-point k-mesh for the density of states): 1.7 min on 16 vCPUs (AMD EPYC)."]}}